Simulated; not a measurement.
{"formula": "C8H7Co2O6P", "space_group": "Cc", "property": "relaxed structure and formation energy", "method": {"name": "r²SCAN+rVV10", "program": "dft", "known_error": "On molecular and organic crystals with hydrogen in our tests, none with a Hubbard U, it put 14 formation energies 0.1 eV per atom below their measured enthalpies, and made volumes 5% too small, on average. Its competing phases and elements may have used any of our builds. Put on one zero, their energies agreed within 0.13 meV per atom in nine of ten, but about one magnetic run in fifty ended in another state."}, "notes": ["The hull is built from a list of measured and predicted phases of these elements, in the same method. Most of those were relaxed by a learned potential and then loosely by DFT, which in a few left the potential's cell as it was.", "In our tests the cohesive energies of 22 transition metals missed by 0.4 eV per atom on average, and a compound carries its elements' errors in proportion.", "The formation energy leaves out zero-point energy, which matters with so much hydrogen.", "An organic compound can lie far above the hull and still keep, since its bonds change only over high barriers.", "The groups are judged by their atoms' distances, and leave out bonds to metals.", "A label such as Co1 counts that element's sites, in the structure's order.", "Our list of phases has no other structure of this formula, so none was compared.", "Without a U, the gap in r²SCAN+rVV10 of a compound with moments on an open d shell can be several times too narrow.", "r²SCAN+rVV10 can choose the wrong magnetic order, or give one to a crystal that really has none."], "structure": {"cell": {"a": 7.314, "b": 23.759, "c": 5.302, "beta": 93.14}, "sites": [["Co", "4a", 0, 0.008, 0], ["Co", "4a", 0.091, 0.4642, 0.3916], ["H", "4a", 0.1438, 0.3351, 0.9332], ["H", "4a", 0.1722, 0.2732, 0.559], ["H", "4a", 0.2525, 0.2003, 0.1148], ["H", "4a", 0.2678, 0.1209, 0.708], ["H", "4a", 0.265, 0.4395, 0.7783], ["H", "4a", 0.3888, 0.1627, 0.4988], ["H", "4a", 0.4809, 0.2566, 0.3994], ["C", "4a", 0.1042, 0.1575, 0.3948], ["C", "4a", 0.1181, 0.1928, 0.1856], ["C", "4a", 0.2773, 0.1325, 0.5105], ["C", "4a", 0.2762, 0.3262, 0.8619], ["C", "4a", 0.2925, 0.2916, 0.6548], ["C", "4a", 0.3883, 0.3944, 0.1823], ["C", "4a", 0.4282, 0.3528, 0.9813], ["C", "4a", 0.4651, 0.2824, 0.5653], ["P", "4a", 0.3428, 0.0698, 0.3421], ["O", "4a", 0.0137, 0.0692, 0.7416], ["O", "4a", 0.1637, 0.0361, 0.2821], ["O", "4a", 0.2337, 0.3948, 0.2719], ["O", "4a", 0.2797, 0.4777, 0.7193], ["O", "4a", 0.4333, 0.0861, 0.1024], ["O", "4a", 0.4681, 0.035, 0.5263]], "relaxed_in": "r²SCAN+rVV10", "before_relaxation": {"source": "a measured one from the Crystallography Open Database", "space_group": "Cc", "cell": {"a": 7.344, "b": 24.282, "c": 5.353, "beta": 93.06}, "sites": [["Co", "4a", 0, 0.007, 0], ["Co", "4a", 0.0891, 0.4635, 0.3858], ["H", "4a", 0.1695, 0.3326, 0.9344], ["H", "4a", 0.2007, 0.2719, 0.6085], ["H", "4a", 0.2338, 0.1964, 0.1382], ["H", "4a", 0.2609, 0.1183, 0.6776], ["H", "4a", 0.2681, 0.4435, 0.7314], ["H", "4a", 0.3752, 0.1545, 0.5018], ["H", "4a", 0.4892, 0.2601, 0.4564], ["C", "4a", 0.1062, 0.1547, 0.4017], ["C", "4a", 0.1197, 0.1904, 0.2006], ["C", "4a", 0.2766, 0.128, 0.5043], ["C", "4a", 0.2846, 0.3266, 0.8753], ["C", "4a", 0.3012, 0.2906, 0.6793], ["C", "4a", 0.3911, 0.3956, 0.1861], ["C", "4a", 0.4325, 0.3544, 0.9888], ["C", "4a", 0.4736, 0.2833, 0.5917], ["P", "4a", 0.3418, 0.0675, 0.3403], ["O", "4a", 0.0115, 0.0685, 0.7426], ["O", "4a", 0.166, 0.035, 0.281], ["O", "4a", 0.2343, 0.3959, 0.2693], ["O", "4a", 0.2819, 0.4782, 0.7213], ["O", "4a", 0.432, 0.0831, 0.1031], ["O", "4a", 0.4692, 0.0337, 0.5189]]}}, "values": {"formation_energy_eV_per_atom": -0.689, "energy_above_hull_meV_per_atom": 150, "cohesive_energy_eV_per_atom": 5.22, "band_gap_eV": 1.41, "gap_is_direct": false, "least_direct_gap_eV": 1.47, "density_g_per_cm3": 2.51, "volume_Å3_per_atom": 9.58, "magnetic_order": "ferrimagnetic", "kind_of_order_is_decided_in_this_method": true, "net_moment_μB_per_formula_unit": 0.0, "covalent_groups_of_non_metals_per_formula_unit": {"C8H6O5P": 1, "OH": 1}, "dimensions_of_bonding": 2, "is_polar": true, "nearest_neighbours_Å": {"H–O": 0.97, "H–C": 1.08, "C–O": 1.25, "C–C": 1.38, "P–O": 1.52, "Co–O": 1.98}, "neighbours": {"Co1 and Co2": "6 O at 1.98 to 2.25 Å [CoO₆ octahedron, uneven bonds, angles 80 to 110°]", "H1, H2, H3, H4, H6 and H7": "1 C at 1.08 to 1.09 Å", "H5": "1 O at 0.97 Å, facing 1 O at 2.84 Å (O–H···O 132°, beyond van der Waals contact)", "C1 and C7": "3 C at 1.40 to 1.50 Å", "C2, C4, C5 and C8": "1 H at 1.08 to 1.09 Å and 2 C at 1.38 to 1.40 Å (C–C–C 119 to 122°)", "C3": "2 H at 1.09 Å (108° apart), 1 C at 1.50 Å and 1 P at 1.82 Å (C–C–P 111°)", "C6": "2 O at 1.25 and 1.29 Å (123° apart) and 1 C at 1.49 Å", "P": "3 O (1 at 1.52, 1 at 1.54 and 1 at 1.55 Å) and 1 C at 1.82 Å", "O1": "1 C at 1.29 Å and 2 Co at 2.00 and 2.24 Å", "O2 and O6": "1 P at 1.54 to 1.55 Å and 2 Co at 1.98 to 2.09 Å", "O3": "1 C at 1.25 Å and 1 Co at 2.07 Å (C–O–Co 127°)", "O4": "1 H at 0.97 Å and 4 Co at 2.07 to 2.25 Å", "O5": "1 P at 1.52 Å and 1 Co at 2.04 Å (P–O–Co 127°)"}, "shortest_distances_of_other_pairs_Å": {"Co–Co": 2.68}, "lowest_mixture_of_other_formulas": [{"formula": "Co3(PO4)2·4H2O", "space_group": "P2_1/c", "share_of_atoms": 0.521, "formation_energy_eV_per_atom": -1.533, "structure_is_by_analogy": true}, {"formula": "C", "share_of_atoms": 0.302}, {"formula": "CH4", "space_group": "I-43m", "share_of_atoms": 0.156, "formation_energy_eV_per_atom": -0.258, "structure_is_from": "the Materials Project"}, {"formula": "Co", "share_of_atoms": 0.021}], "energy_above_that_mixture_meV_per_atom": 150}, "measured": ["Measured at an unlisted temperature: a = 7.344 Å, b = 24.282 Å, c = 5.353 Å and β = 93.06° (Chem.Commun., 2014; COD 7112182). The relaxed volume is 3.5% smaller. In the measured cell, the relaxed fractional coordinates put every atom but H within 0.13 Å of its measured place, and every H within 0.31 Å. A measured place of H is often rough, above all where it was found with X-rays, which hardly see H and put it too near the atom that it is bonded to.", "Measured: volume 9.93 Å³/atom (293 K, diffraction)."], "notes_on_the_results": {"notes": ["DFT reaches this structure both by itself and after a learned potential has taken the relaxation's first steps. No distortion of lower symmetry was looked for, except any that an order of spins or orbitals brings, so the crystal may be unstable against one.", "Through its 6 O, Co1 shares faces with 2 Co, an edge with 1 Co, and corners with 2 Co (Co–O–Co 131 to 166°) and 2 P. Through its 6 O, Co2 shares edges with 3 Co, and corners with 2 Co (Co–O–Co 131 to 166°) and 3 P. Through its 3 O, P shares corners with 5 Co. That count leaves out C.", "The strongest bonds, judged by their lengths, form layers, and the shortest contact between those is H–H at 2.40 Å. Between atoms other than H it is C–C at 3.60 Å.", "The formation energy is relative to ferromagnetic fcc Co (lower in r²SCAN+rVV10 than its usual form), H₂ molecules, graphite, black P (measured enthalpies usually start from red P or else from white P, which lies higher) and O₂ molecules.", "The band gap is indirect, from the zone-boundary point k = (0, 1, 0) to a point near k = (0.16, 1, −0.48). Both edges of the gap belong to the spin of the negative moments. The least direct gap within one spin lies at the zone-boundary point k = (0.5, 0.5, 0). Here k is in the reciprocal axes of the conventional cell."]}, "run_times": {"relaxation_and_ground_state": ["The learned potential PET-OMat, first guess at the structure, which DFT may not use (48 atoms): 26 s on 4 vCPUs (AMD EPYC).", "r²SCAN+rVV10 single point, 18 runs (spin-polarised): from 12 s (48 atoms, 12 k-points, light settings) to 67 s (96 atoms, 24 k-points, light settings) on 16 vCPUs, summing to 9.1 min.", "r²SCAN+rVV10 single point (48 atoms, 12 k-points, light settings): 21 s on 4 vCPUs (AMD EPYC).", "r²SCAN+rVV10 relaxation, 10 runs (spin-polarised): from 41 s (48 atoms, 27 k-points, 2 steps) to 3.3 min (96 atoms, 48 k-points, 2 steps) on 16 vCPUs (AMD EPYC), summing to 19 min.", "r²SCAN+rVV10 single point with band energies, 2 runs (48 atoms, 96 k-points, spin-polarised): 1.7 min (bands at 49 k-points) and 2.3 min (bands at 83 k-points) on 16 vCPUs (AMD EPYC).", "Together these used 8.7 vCPU-hours."]}}